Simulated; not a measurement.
{"formula": "Ca6P3N", "space_group": "R-3", "property": "Bader charges", "method": {"name": "r²SCAN+rVV10, with Bader's analysis of the density", "program": "our DFT code", "known_error": "In our tests on over 100 crystals, our DFT code's and VASP's mean charges of an element differed by 0.01 e in the median, and by about 0.3 e at most, in perchlorates, where our DFT code's match a calculation with all the electrons."}, "notes": ["Sites are numbered by element in the order of the structure's list, and are given only where an element's atoms differ by 0.05 e or more.", "A Bader charge is not an oxidation state: in a salt it's usually smaller, and in an alloy it also counts how the atoms share the space.", "Our own script averages the atoms' charges, and gives any maximum of the density on a bond between two like atoms of a non-metal or metalloid to those atoms.", "The remaining notes are on the crystal's structure and ground state.", "The gap in r²SCAN+rVV10 is typically 20 to 30% too narrow, by our tests."], "structure": {"cell": {"a": 11.776, "c": 12.91}, "sites": [["Ca", "18f", 0.0298, 0.1842, 0.3942], ["Ca", "18f", 0.0313, 0.1975, 0.9016], ["P", "18f", 0.0462, 0.2708, 0.6912], ["N", "3a", 0, 0, 0], ["N", "3b", 0, 0, 0.5]], "relaxed_in": "r²SCAN+rVV10", "starting_structure": "a calculated one from the Alexandria database"}, "values": {"mean_charges_e": {"Ca": 1.41, "P": -2.13, "N": -2.08}, "charges_of_unlike_sites_e": {"N1": -2.12, "N2": -2.05}, "mean_basin_volumes_Å3": {"Ca": 15.6, "P": 46.9, "N": 24.1}}, "ground_state": {"method": "r²SCAN+rVV10", "program": "our DFT code", "energy_above_hull_meV_per_atom": 72, "magnetic_order": "none"}, "run_times": {"this_property": ["Our DFT code, r²SCAN+rVV10 single point with Bader charges (20 atoms, 81 k-points): 14 s on 16 vCPUs (AMD EPYC)."]}}